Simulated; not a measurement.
{"formula": "Er(OH)2Br", "space_group": "P2_1/m", "property": "effective masses", "method": {"name": "r²SCAN+rVV10 without spin–orbit coupling or phonons, as the bare bands' conductivity masses, averaged over each edge's carriers at 300 K", "program": "Our DFT code and BoltzTraP2 26.3.1", "known_error": "We have no test with 4f electrons in the core, and in our tests against HSE06 with spin–orbit coupling, r²SCAN's mean masses were 8% off for the electrons of 12 semiconductors and 13% off for the holes of nine, which were mostly too light."}, "notes": ["The layers lie in the ab plane.", "A carrier's mass is the harmonic mean over directions.", "The distance to the next band is the least at one k-point, among the states within 0.1 eV of the edge.", "Real 4f levels, which are left out, can lie within the gap, and then take the place of a band edge.", "The remaining notes are on the crystal's structure and ground state.", "Er is calculated as trivalent, with its 4f electrons held in the core, so their moment and levels are left out. Its PAW file is pslibrary's, regenerated with an added f projector that was set by agreement with VASP.", "The gap in r²SCAN+rVV10 is usually too narrow, but the 4f levels that are left out, above all Pr's and Tb's, can really lie inside a wide gap, and make the real one narrower still."], "values": {"electron_mass_mₑ": 1.1, "electron_masses_by_direction_mₑ": {"at 7° from [101]": 0.76, "along b": 0.98, "at 14° from [10−1]": 2.3}, "electron_mass_within_layers_mₑ": 1.2, "electron_density_of_states_mass_mₑ": 1.1, "effective_density_of_conduction_states_at_300_K_per_cm3": 3e+19, "conduction_bottom_at": "Γ", "distance_to_the_next_conduction_band_eV": 0.59, "hole_mass_mₑ": 1.7, "hole_masses_by_direction_mₑ": {"at 5° from a": 0.75, "along b": 3.4, "at 5° from the normal to the ab plane": 7.0}, "hole_mass_within_layers_mₑ": 1.2, "hole_density_of_states_mass_mₑ": 2.6, "effective_density_of_valence_states_at_300_K_per_cm3": 1e+20, "valence_top_at": "Γ", "distance_to_the_next_valence_band_eV": 0.02}, "structure": {"cell": {"a": 6.164, "b": 3.61, "c": 6.844, "beta": 106.14}, "sites": [["Er", "2e", 0.217, 0.25, 0.3974], ["O", "2e", 0.0459, 0.25, 0.6538], ["O", "2e", 0.6059, 0.25, 0.4165], ["H", "2e", 0.1382, 0.25, 0.794], ["H", "2e", 0.6222, 0.25, 0.2797], ["Br", "2e", 0.7244, 0.25, 0.9265]], "relaxed_in": "r²SCAN+rVV10", "starting_structure": "a calculated one, made by putting other elements into a structure from the Materials Project or the Crystallography Open Database and relaxing it with the learned potential PET-OMat"}, "ground_state": {"method": "r²SCAN+rVV10", "program": "our DFT code", "energy_above_hull_meV_per_atom": 0, "magnetic_order_without_4f_moments": "none"}, "run_times": {"this_property": ["Our DFT code, r²SCAN+rVV10 single point with band energies, 5 runs (12 atoms, 72 k-points): from 6 s (bands at 100 k-points) to 12 s (bands at 320 k-points) on 16 vCPUs (Intel Xeon), summing to 43 s.", "BoltzTraP2, band interpolation and Boltzmann transport (12 atoms, 3 bands, 613 irreducible k-points): 8 s on 4 vCPUs (AMD EPYC).", "Together these used 12 vCPU-minutes."]}}